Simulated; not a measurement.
{"formula": "C5H8NO3PS", "space_group": "P2_1/c", "property": "orbital make-up of the electronic states", "method": {"name": "r²SCAN+rVV10, with Löwdin's projections of the states", "program": "our DFT code", "known_error": "In our tests on 61 crystals, our DFT code and VASP agreed within 0.05 eV on a centre and 1 point on a share nine times in ten, but another choice of orbitals often changes a share by 10 to 60% of itself, and typically moves a centre by 0.1 eV, or by 0.3 for an early metal's d and 0.7 for a metal's p."}, "notes": ["Our DFT code projects the states on free atoms' orbitals, made orthogonal by Löwdin's method, and our own script averages over energy, so counts and shares are approximate.", "A shell's centre is the mean energy of the middle 80% of its filled states, over all its element's atoms, and its marks are the means around their 10% and 90% points. Its count includes its share of the bonds, so a formally empty shell has one too.", "Energies are from the valence-band top, and states are counted down to −12 eV. A shell may have gaps between its marks, so its centre is a mean and needn't be a level. Weight in a distant band can pull a mark far out, and the centre too.", "The shares of the highest filled and the lowest empty state are means over any states that are degenerate with them. Those within 0.3 eV can differ, since a flatter band nearby can outweigh that state.", "The rest of the states lies in shells that aren't named, such as most elements' outer s, or in no orbital, as between the atoms.", "The remaining notes are on the crystal's structure and ground state.", "In a crystal of molecules, the gap in r²SCAN+rVV10 was typically 35 to 45% narrower than by G₀W₀ in our tests."], "caution": "Some of these results are doubtful; see the notes after them.", "values": {"filled_shells": {"C 2p": {"electrons_per_atom": 2.8, "centre_eV": -5.54, "lower_mark_eV": -10.5, "upper_mark_eV": -2.1}, "H 1s": {"electrons_per_atom": 0.6, "centre_eV": -6.92, "lower_mark_eV": -10.8, "upper_mark_eV": -3.9}, "P 3p": {"electrons_per_atom": 1.3, "centre_eV": -5.75, "lower_mark_eV": -9.3, "upper_mark_eV": -2.2}, "O 2p": {"electrons_per_atom": 5.0, "centre_eV": -4.04, "lower_mark_eV": -8.7, "upper_mark_eV": -1.5}, "N 2p": {"electrons_per_atom": 3.5, "centre_eV": -7.17, "lower_mark_eV": -11.7, "upper_mark_eV": -2.9}, "S 3p": {"electrons_per_atom": 4.7, "centre_eV": -0.87, "lower_mark_eV": -4.2, "upper_mark_eV": -0.1}}, "shares_within_0.3_eV_of_the_valence_band_top_percent": {"S 3p": 81, "O 2p": 13, "P 3p": 2, "C 2p": 2, "H 1s": 1, "the rest": 2}, "shares_within_0.3_eV_of_the_conduction_band_bottom_percent": {"C 2p": 70, "N 2p": 25, "the rest": 4}, "shares_of_the_highest_filled_state_percent": {"S 3p": 81, "O 2p": 14, "P 3p": 2, "C 2p": 2, "the rest": 2}, "shares_of_the_lowest_empty_state_percent": {"C 2p": 68, "N 2p": 26, "O 2p": 1, "the rest": 5}}, "structure": {"cell": {"a": 6.536, "b": 8.948, "c": 13.582, "beta": 107.3}, "sites": [["C", "4e", 0.1431, 0.0669, 0.3308], ["C", "4e", 0.1552, 0.1712, 0.4083], ["C", "4e", 0.1935, 0.582, 0.8565], ["C", "4e", 0.2205, 0.1251, 0.5099], ["C", "4e", 0.2566, 0.6226, 0.9592], ["H", "4e", 0.095, 0.1003, 0.2506], ["H", "4e", 0.1141, 0.2127, 0.8908], ["H", "4e", 0.1865, 0.6659, 0.7981], ["H", "4e", 0.2359, 0.1997, 0.5744], ["H", "4e", 0.2965, 0.7357, 0.9866], ["H", "4e", 0.3209, 0.5547, 0.1103], ["H", "4e", 0.2957, 0.5224, 0.439], ["H", "4e", 0.4578, 0.2329, 0.7666], ["P", "4e", 0.4394, 0.5084, 0.3099], ["O", "4e", 0.2676, 0.5542, 0.3662], ["O", "4e", 0.3552, 0.1449, 0.7555], ["O", "4e", 0.4097, 0.6231, 0.224], ["N", "4e", 0.2693, 0.5191, 0.0323], ["S", "4e", 0.268, 0.5084, 0.5922]], "relaxed_in": "r²SCAN+rVV10", "starting_structure": "a measured one from the Crystallography Open Database"}, "ground_state": {"method": "r²SCAN+rVV10", "program": "our DFT code", "energy_above_hull_meV_per_atom": 135, "magnetic_order": "none"}, "notes_on_the_results": {"notes": ["What a shell has below the lowest energy that is counted, as in the 2s bands of N, O and F, is left out, so its count can be short. That limit may run through a band here, so the marks and centres of C 2p, H 1s and N 2p may depend on it."]}, "run_times": {"this_property": ["Our DFT code, r²SCAN+rVV10 single point with density of states (76 atoms, 36 k-points, 315-point k-mesh for the density of states): 1.7 min on 16 vCPUs (AMD EPYC)."]}}